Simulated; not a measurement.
{"material": "amorphous Ta₀.₈Hf₀.₂O₂.₀₆N₀.₂₃ on 4H-SiC", "family": "amorphous insulators on GaN and silicon carbide", "design": {"channel": "4H-SiC", "host": "Ta", "guest": "Hf", "share": 0.2, "nitrogen": 0.1}, "what": "one cell of amorphous Ta₀.₈Hf₀.₂O₂.₀₆N₀.₂₃", "formula": "Hf6Ta24N6O63", "method": "Quenched from the melt with the learned potential PET-MAD, which also gave the vibrations, and relaxed with its cell in r²SCAN (our DFT code). The gap with vibrations is from one snapshot, so its difference from the gap at rest is noisy. A gap is at Γ. It passes over one filled level for every 20 anions, and up to as many empty ones that are spread over fewer than ten atoms. The optical permittivity is from r²SCAN in VASP.", "check_against_measurements": {"summary": "Barriers for holes were compared with 18 photoemission values from three groups, mostly of simple oxides on GaN. A change of insulator within one group's values was 0.63 eV off, against 1.03 eV for predicting no change, but among the metal oxides alone it was hardly better than predicting no change. Barriers for electrons failed the same check (1.6 eV off, no better than no change), and oxynitrides, the interface's own dipole and the other properties are unchecked.", "properties": {"barrier for holes": {"bar": "missed, with an error in a change of 0.63 eV, where 0.5 was allowed and predicting no change gives 1.03", "least_change_taken_as_resolved": "0.65 eV"}}, "failed": {"barrier for electrons": "an error in a change of 1.63 eV, against a bar of 0.50 and 1.60 for predicting no change"}}, "known_limit": "Against 12 measured cases on GaN and SiC, ten of this method's conduction edges were within about 0.8 eV, as often high as low. MgO's was about 3 eV too low, and that of an oxide of Al and Ti 1.5 eV too high. So a change in the barrier for electrons between insulators was no better than predicting none.", "caveats": ["By our own rule, a cell is partly crystallised if its cations' strongest Bragg peak is over half a perfect crystal's. Glassy ones have 0.15 to 0.4 of it, and some lie between.", "The hybrid's gaps of these glasses can miss those of real films by about 2 eV either way. Silica's is 9.9 eV against a measured 8.9 (Afanas'ev and Stesmans, 2000), and MgO's barriers on GaN are 2.3 eV for holes and 0.1 for electrons, against a measured 1.2 and 2.8 (Supardan and colleagues, 2019)."], "quench_ps": 13.8, "partly_crystallised": false, "density_g_cm3": 7.431, "optical_permittivity_zz": 4.088, "gap_ev": {"r2scan": 3.553, "hse06": 4.446, "dielectric_dependent_pbe0": 5.159, "dielectric_dependent_pbe0_with_vibrations": 5.056}, "cations": {"Hf": {"anions_around": 6.167, "median_bond_angstrom": 2.075}, "Ta": {"anions_around": 5.458, "median_bond_angstrom": 1.955}}, "largest_force_left_ev_angstrom": 0.061, "structure_from_learned_potential": {"lattice_angstrom": [[11.326, 0.0, 0.0], [0.0, 11.326, 0.0], [0.0, 0.0, 11.326]], "sites_fractional": [["Hf", 0.1979, 0.4677, 0.17], ["O", 0.1676, 0.7796, 0.7099], ["N", 0.9956, 0.786, 0.5073], ["O", 0.725, 0.555, 0.9345], ["Ta", 0.1198, 0.2014, 0.3562], ["Ta", 0.767, 0.1521, 0.1341], ["Ta", 0.3344, 0.5647, 0.4645], ["Ta", 0.0347, 0.6176, 0.0067], ["O", 0.8883, 0.6479, 0.7478], ["O", 0.8312, 0.4549, 0.5716], ["O", 0.3598, 0.4173, 0.119], ["Ta", 0.4732, 0.0744, 0.0207], ["O", 0.0954, 0.6312, 0.1698], ["O", 0.5083, 0.5502, 0.5294], ["O", 0.9749, 0.9073, 0.0933], ["Ta", 0.7688, 0.9392, 0.6652], ["Ta", 0.6335, 0.4715, 0.0424], ["N", 0.364, 0.9016, 0.7332], ["Hf", 0.8085, 0.503, 0.7912], ["O", 0.9435, 0.4804, 0.9286], ["O", 0.6469, 0.5001, 0.7101], ["O", 0.227, 0.7126, 0.461], ["O", 0.8496, 0.9978, 0.5242], ["O", 0.6654, 0.8924, 0.8031], ["O", 0.6267, 0.1317, 0.0436], ["Hf", 0.674, 0.3479, 0.6015], ["O", 0.6232, 0.3784, 0.4326], ["O", 0.737, 0.8119, 0.3013], ["Ta", 0.5198, 0.9707, 0.7601], ["Ta", 0.4874, 0.5726, 0.7017], ["Hf", 0.2529, 0.8262, 0.8744], ["O", 0.0351, 0.0789, 0.6695], ["O", 0.4552, 0.193, 0.4668], ["O", 0.5271, 0.5953, 0.0463], ["Ta", 0.9463, 0.3257, 0.0197], ["Ta", 0.0938, 0.6903, 0.3409], ["O", 0.0609, 0.5607, 0.62], ["Ta", 0.3465, 0.2722, 0.5734], ["O", 0.9211, 0.8686, 0.7026], ["N", 0.375, 0.213, 0.9975], ["Ta", 0.8403, 0.7253, 0.4175], ["O", 0.5469, 0.6971, 0.7882], ["O", 0.1879, 0.9389, 0.5339], ["O", 0.0284, 0.0701, 0.4072], ["O", 0.4813, 0.9219, 0.9463], ["O", 0.2371, 0.2943, 0.2585], ["Ta", 0.1228, 0.9509, 0.1427], ["O", 0.4232, 0.5158, 0.3294], ["O", 0.4399, 0.8635, 0.4933], ["N", 0.7228, 0.8058, 0.5335], ["O", 0.8914, 0.6873, 0.0686], ["O", 0.7828, 0.3388, 0.0582], ["Ta", 0.8231, 0.8247, 0.1463], ["O", 0.6849, 0.8006, 0.058], ["O", 0.5984, 0.9936, 0.6173], ["Ta", 0.0172, 0.7202, 0.6672], ["Ta", 0.591, 0.5313, 0.3592], ["O", 0.7827, 0.9936, 0.1612], ["O", 0.2181, 0.941, 0.0061], ["O", 0.0033, 0.2469, 0.8784], ["O", 0.7396, 0.5946, 0.4105], ["N", 0.2926, 0.4257, 0.5391], ["O", 0.507, 0.3097, 0.6615], ["O", 0.5619, 0.3588, 0.9503], ["O", 0.41, 0.0717, 0.1698], ["O", 0.1607, 0.8433, 0.2588], ["Ta", 0.6039, 0.1794, 0.3905], ["O", 0.9401, 0.7743, 0.282], ["Ta", 0.983, 0.4529, 0.5148], ["Hf", 0.5436, 0.7444, 0.9575], ["O", 0.6026, 0.0138, 0.3652], ["Ta", 0.379, 0.2612, 0.1683], ["N", 0.9714, 0.5854, 0.4031], ["Ta", 0.9386, 0.2062, 0.732], ["O", 0.5205, 0.2614, 0.2489], ["O", 0.8123, 0.0871, 0.7375], ["O", 0.1662, 0.5135, 0.0024], ["Ta", 0.3043, 0.8333, 0.5834], ["O", 0.2023, 0.5467, 0.3348], ["O", 0.4056, 0.4731, 0.8], ["Ta", 0.0146, 0.9729, 0.5415], ["O", 0.364, 0.7264, 0.9449], ["O", 0.8016, 0.3222, 0.7493], ["O", 0.094, 0.736, 0.9145], ["O", 0.6486, 0.4815, 0.2116], ["O", 0.0059, 0.3112, 0.6262], ["O", 0.9246, 0.1677, 0.0804], ["O", 0.3014, 0.2379, 0.7273], ["Hf", 0.4332, 0.2972, 0.8382], ["O", 0.0269, 0.332, 0.393], ["O", 0.2232, 0.1902, 0.4802], ["Ta", 0.5989, 0.8503, 0.4249], ["O", 0.044, 0.3739, 0.1391], ["O", 0.7449, 0.2067, 0.2836], ["O", 0.1319, 0.1015, 0.21], ["O", 0.6989, 0.1922, 0.5266], ["O", 0.5065, 0.1208, 0.8294], ["O", 0.3575, 0.6635, 0.6257], ["O", 0.5468, 0.7087, 0.3554]]}, "structure_after_r2scan": {"lattice_angstrom": [[11.293, 0.027, -0.087], [0.027, 11.314, -0.096], [-0.087, -0.096, 11.38]], "sites_fractional": [["Hf", 0.1973, 0.4648, 0.1667], ["O", 0.1692, 0.7798, 0.7094], ["N", 0.9946, 0.7862, 0.5111], ["O", 0.7171, 0.5607, 0.9377], ["Ta", 0.1193, 0.2006, 0.3551], ["Ta", 0.7657, 0.151, 0.1339], ["Ta", 0.3356, 0.5632, 0.4637], ["Ta", 0.0335, 0.6163, 0.0045], ["O", 0.8903, 0.6507, 0.7576], ["O", 0.8303, 0.457, 0.5665], ["O", 0.3599, 0.4138, 0.1206], ["Ta", 0.4711, 0.0725, 0.0171], ["O", 0.0981, 0.6295, 0.1666], ["O", 0.5099, 0.5476, 0.5304], ["O", 0.9747, 0.9054, 0.0966], ["Ta", 0.768, 0.9441, 0.6636], ["Ta", 0.6324, 0.4693, 0.0428], ["N", 0.3655, 0.8977, 0.7359], ["Hf", 0.8073, 0.5085, 0.7971], ["O", 0.9373, 0.4789, 0.9325], ["O", 0.6479, 0.504, 0.7113], ["O", 0.2288, 0.712, 0.4588], ["O", 0.851, 0.0007, 0.5219], ["O", 0.6776, 0.8957, 0.8018], ["O", 0.6237, 0.1321, 0.0439], ["Hf", 0.6742, 0.3521, 0.6002], ["O", 0.6265, 0.3778, 0.4299], ["O", 0.7382, 0.8145, 0.3042], ["Ta", 0.5227, 0.9641, 0.7647], ["Ta", 0.4863, 0.5713, 0.7027], ["Hf", 0.2523, 0.8254, 0.8749], ["O", 0.037, 0.0847, 0.6668], ["O", 0.4567, 0.1959, 0.4635], ["O", 0.52, 0.5887, 0.0502], ["Ta", 0.944, 0.3231, 0.0208], ["Ta", 0.0969, 0.6876, 0.3379], ["O", 0.0574, 0.5666, 0.6197], ["Ta", 0.3481, 0.2725, 0.5713], ["O", 0.9245, 0.8754, 0.703], ["N", 0.3756, 0.2136, 0.9952], ["Ta", 0.844, 0.7261, 0.4174], ["O", 0.5428, 0.6997, 0.7904], ["O", 0.1891, 0.9401, 0.536], ["O", 0.0289, 0.0701, 0.4058], ["O", 0.4903, 0.9176, 0.9436], ["O", 0.2346, 0.292, 0.2555], ["Ta", 0.1246, 0.9469, 0.1434], ["O", 0.4249, 0.516, 0.3293], ["O", 0.439, 0.8634, 0.4968], ["N", 0.7245, 0.8091, 0.5334], ["O", 0.8924, 0.6877, 0.0675], ["O", 0.7804, 0.3388, 0.0591], ["Ta", 0.8224, 0.824, 0.1499], ["O", 0.6812, 0.7939, 0.0659], ["O", 0.5967, 0.9917, 0.6205], ["Ta", 0.0151, 0.7253, 0.6729], ["Ta", 0.5931, 0.5309, 0.3597], ["O", 0.7809, 0.9921, 0.1588], ["O", 0.2197, 0.9401, 0.0073], ["O", 0.0039, 0.2482, 0.8789], ["O", 0.74, 0.5974, 0.4125], ["N", 0.2913, 0.4253, 0.5364], ["O", 0.5073, 0.313, 0.6609], ["O", 0.5646, 0.3578, 0.9448], ["O", 0.4087, 0.0713, 0.1654], ["O", 0.1615, 0.8402, 0.2593], ["Ta", 0.6055, 0.1803, 0.3895], ["O", 0.9416, 0.7717, 0.2815], ["Ta", 0.9826, 0.4546, 0.5148], ["Hf", 0.5417, 0.7352, 0.9628], ["O", 0.5994, 0.0142, 0.3645], ["Ta", 0.3773, 0.2572, 0.1686], ["N", 0.9729, 0.5863, 0.4007], ["Ta", 0.9402, 0.2119, 0.7301], ["O", 0.521, 0.2611, 0.2477], ["O", 0.8134, 0.095, 0.7313], ["O", 0.1618, 0.5061, 0.9996], ["Ta", 0.3041, 0.833, 0.5842], ["O", 0.2032, 0.5444, 0.3322], ["O", 0.4052, 0.4738, 0.8004], ["Ta", 0.0144, 0.9755, 0.5406], ["O", 0.3621, 0.727, 0.9499], ["O", 0.8031, 0.329, 0.7466], ["O", 0.0948, 0.7323, 0.9121], ["O", 0.65, 0.4832, 0.2121], ["O", 0.0079, 0.3188, 0.6283], ["O", 0.9222, 0.1654, 0.0777], ["O", 0.301, 0.238, 0.7229], ["Hf", 0.4296, 0.2961, 0.837], ["O", 0.0269, 0.3321, 0.3939], ["O", 0.2253, 0.1887, 0.4771], ["Ta", 0.5979, 0.852, 0.4263], ["O", 0.0408, 0.3727, 0.1416], ["O", 0.7471, 0.2037, 0.2846], ["O", 0.1316, 0.098, 0.2097], ["O", 0.6978, 0.1934, 0.5278], ["O", 0.5026, 0.1169, 0.8284], ["O", 0.3576, 0.6621, 0.6245], ["O", 0.5471, 0.7098, 0.357]]}, "run_times": ["r²SCAN and HSE06 on the channel's crystal in our DFT code (8 atoms): 8 s on 16 vCPUs (Intel Xeon).", "melt, quench and vibrations of the glass with PET-MAD, 6 runs (99 atoms): 874 to 940 s each on 4 vCPUs (Intel Xeon).", "r²SCAN relaxation of the glass in our DFT code, 6 runs (99 atoms): 133 to 1,050 s each on 16 vCPUs (AMD EPYC, Intel Xeon).", "levels of the glass in our DFT code, once with HSE06 and twice with dielectric-dependent PBE0, 6 runs (99 atoms): 275 to 479 s each on 16 vCPUs (AMD EPYC, Intel Xeon).", "melt and quench of the insulator on the channel with PET-MAD, 10 runs (278 atoms): 1,269 to 2,013 s each on 16 vCPUs (AMD EPYC).", "r²SCAN relaxation of the stack in our DFT code, 10 runs (374 atoms): 279 to 721 s each on 16 vCPUs (AMD EPYC, Intel Xeon)."]}